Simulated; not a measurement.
{"formula": "SrZnF6", "space_group": "P-1", "property": "relaxed structure and formation energy", "method": {"name": "r²SCAN", "program": "dft", "known_error": "On oxides and halides in our tests, it missed measured formation enthalpies by 0.07 eV per atom and volumes by 1% on average. Its competing phases and elements may have used any of our builds. Put on one zero, their energies agreed within 0.13 meV per atom in nine of ten, but about one magnetic run in fifty ended in another state."}, "notes": ["DFT took every step of the relaxation. No distortion of lower symmetry was looked for, except any that an order of spins or orbitals brings, so the crystal may be unstable against one.", "The hull is built from a list of measured and predicted phases of these elements, in the same method. Most of those were relaxed by a learned potential and then loosely by DFT, which in a few left the potential's cell as it was.", "A label such as F1 counts that element's sites, in the structure's order.", "The formation energy is relative to fcc Sr (ferromagnetic in r²SCAN, unlike the real metal; the moments lower that metal by about 8 meV per Sr atom), hcp Zn and F₂ molecules.", "Our list of phases has no other structure of this formula, so none was compared.", "Where the moments lie on non-metals, the gap in r²SCAN can be far narrower than a hybrid functional's.", "r²SCAN can choose the wrong magnetic order, or give one to a crystal that really has none."], "caution": "Some of these results are doubtful; see the notes after them.", "structure": {"cell": {"a": 4.292, "b": 4.851, "c": 5.162, "alpha": 79.33, "beta": 91.16, "gamma": 82.56}, "sites": [["Sr", "1a", 0, 0, 0], ["Zn", "1h", 0.5, 0.5, 0.5], ["F", "2i", 0.1321, 0.7353, 0.6228], ["F", "2i", 0.2133, 0.4367, 0.1971], ["F", "2i", 0.4618, 0.1652, 0.7553]], "relaxed_in": "r²SCAN", "before_relaxation": {"source": "a calculated one from the Alexandria database", "space_group": "P-1", "cell": {"a": 4.294, "b": 5.155, "c": 5.397, "alpha": 76.2, "beta": 84.66, "gamma": 75.57}, "sites": [["Sr", "1a", 0, 0, 0], ["Zn", "1h", 0.5, 0.5, 0.5], ["F", "2i", 0.1083, 0.7387, 0.6479], ["F", "2i", 0.2264, 0.4785, 0.2142], ["F", "2i", 0.4688, 0.163, 0.7567]]}}, "values": {"formation_energy_eV_per_atom": -2.481, "energy_above_hull_meV_per_atom": 93, "cohesive_energy_eV_per_atom": 3.55, "band_gap_eV": 0.47, "gap_is_direct": false, "least_direct_gap_eV": 0.62, "density_g_per_cm3": 4.24, "volume_Å3_per_atom": 13.08, "magnetic_order": "ferromagnetic", "kind_of_order_is_decided_in_this_method": false, "net_moment_μB_per_formula_unit": 2.0, "dimensions_of_bonding": 3, "is_polar": false, "nearest_neighbours_Å": {"Zn–F": 1.92, "F–F": 1.96, "Sr–F": 2.51}, "neighbours": {"Sr": "10 F at 2.51 to 2.76 Å [2 more F at 3.24 Å]", "Zn": "6 F (2 at 1.92, 2 at 2.01 and 2 at 2.06 Å) [ZnF₆ octahedron, angles 80 to 100°]", "F1": "1 F at 1.96 Å, 1 Zn at 2.01 Å (F–F–Zn 122°) and 1 Sr at 2.56 Å", "F2": "1 F at 1.96 Å, 1 Zn at 2.06 Å (F–F–Zn 104°) and 2 Sr at 2.76 Å", "F3": "1 Zn at 1.92 Å and 2 Sr at 2.51 and 2.57 Å"}, "shortest_distances_of_other_pairs_Å": {"Sr–Zn": 3.64}, "lowest_mixture_of_other_formulas": [{"formula": "SrF2", "space_group": "Fm-3m", "share_of_atoms": 0.375, "formation_energy_eV_per_atom": -4.24, "structure_is_from": "the Materials Project"}, {"formula": "ZnF2", "space_group": "P4_2/mnm", "share_of_atoms": 0.375, "formation_energy_eV_per_atom": -2.591, "structure_is_from": "the Materials Project"}, {"formula": "F2", "space_group": "C2/c", "share_of_atoms": 0.25, "formation_energy_eV_per_atom": -0.048, "structure_is_from": "the Materials Project"}], "energy_above_that_mixture_meV_per_atom": 93, "lower_form_from_a_second_start": {"space_group": "R-3", "cell": {"a": 7.1, "c": 6.755}, "sites": [["Sr", "3a", 0, 0, 0], ["Zn", "3b", 0, 0, 0.5], ["F", "18f", 0.0704, 0.2336, 0.672]]}}, "notes_on_the_results": {"notes": ["The lowest orders that were compared lie within 1 meV per magnetic atom of each other, so in this method the crystal would order only below about 10 K, if at all, unless other pairs of spins couple more strongly.", "Through its 10 F, Sr shares edges with 4 Sr and 2 Zn, and corners with 6 Zn. Through its 6 F, Zn shares edges with 2 Sr, and corners with 6 Sr.", "Started from a learned potential's guess instead, DFT relaxes the crystal into another form, with space group R-3 and 12.29 Å³ per atom, which is 6 meV per atom lower, and which the energy above the hull doesn't count. That form is ferromagnetic, with moments of up to 0.43 μB within atomic spheres.", "Neighbours in that form: Sr has 12 F (6 at 2.66 and 6 at 2.68 Å) [SrF₁₂ cuboctahedron]. Zn has 6 F at 1.88 Å [ZnF₆ octahedron, angles 86 to 94°]. F has 1 Zn at 1.88 Å and 2 Sr at 2.66 and 2.68 Å. The shortest Sr–Zn distance is 3.38 Å.", "The other values and the later notes are of the crystal, and not of that form.", "The magnetic order is undecided, since the lowest states are too close to rank with confidence.", "The gap depends on the order: in r²SCAN and on the same k-points, another state, with opposed spins and no net moment, has a gap that is 0.27 eV wider.", "The band gap is indirect, from the zone-boundary point k = (0, 0, 0.5) to the zone-boundary point k = (0.5, 0, −0.5). Both edges of the gap belong to the minority spin. The least direct gap within one spin lies at the zone-boundary point k = (0.5, 0, −0.5). Here k is in the reciprocal axes of the conventional cell."]}, "run_times": {"relaxation_and_ground_state": ["The learned potential PET-MAD, first guess at the structure, which DFT may not use (8 atoms): 16 s on 4 vCPUs (AMD EPYC).", "r²SCAN single point, 14 runs: from 5 s (8 atoms, 128 k-points, light settings) to 16 s (8 atoms, 8×8×8 k-mesh, spin-polarised) on 4 vCPUs (AMD EPYC), summing to 2.6 min.", "r²SCAN single point, 26 runs (spin-polarised): from 6 s (16 atoms, 60 k-points, light settings) to 33 s (32 atoms, 128 k-points) on 16 vCPUs, summing to 4.5 min.", "r²SCAN relaxation, 6 runs (spin-polarised): from 7 s (8 atoms, 96 k-points, 2 steps) to 33 s (8 atoms, 420 k-points, 9 steps) on 16 vCPUs, summing to 1.9 min.", "r²SCAN single point, 4 runs (8 atoms, 120 k-points, spin-polarised, light settings): 26 to 40 s each on 4 vCPUs (AMD EPYC), summing to 2.3 min.", "r²SCAN single point, 17 runs (spin-polarised, light settings): from 8 s (16 atoms, 60 k-points) to 19 s (16 atoms, 96 k-points) on 16 vCPUs, summing to 3.8 min.", "r²SCAN single point with band energies, 3 runs (8 atoms, 400 k-points, spin-polarised): from 16 s (bands at 59 k-points) to 20 s (bands at 618 k-points) on 16 vCPUs (AMD EPYC), summing to 52 s.", "Together these used 3.3 vCPU-hours."]}}